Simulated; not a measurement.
{"formula": "Fe3IrPt6", "space_group": "P2_1/m", "property": "plasma frequency and Fermi velocity", "method": {"name": "r²SCAN", "program": "The DFT code and BoltzTraP2 26.3.1", "known_error": "In our tests on 28 metals, its plasma frequencies missed the measured ones by 13% in the median and were mostly too high, most of all in the magnets Fe and FeSn, at 1.7 and 2.6 times the measured."}, "notes": ["BoltzTraP2 interpolated the bands from 4005 irreducible k-points. The sums over the Fermi surface are at 300 K, without spin–orbit coupling. The plasma frequency is Drude's, unscreened. All electrons are taken to have one mean free path λ, which isn't calculated. Correlations that make electrons heavier are left out.", "These are the figures of the magnetic order that is given, and can change much with that order.", "The remaining notes are on the crystal's structure and ground state.", "r²SCAN puts the magnetic metals Cr, Fe and Co too low in energy beside many of their compounds, so one that has been made can seem unstable, most of all where that element is among its competing phases.", "The magnetic orders were compared without spin–orbit coupling, which is strong on Ir, and can change which is lowest.", "r²SCAN can give a metal moments that are too large, or that the real one lacks, and can choose the wrong order."], "values": {"plasma_frequency_eV": 2.84, "rms_fermi_velocity_1e5_m_per_s": 2.47, "resistivity_times_mean_free_path_1e-16_ohm_m2": 19.5, "lowest_plasma_frequency_eV": 2.37, "highest_plasma_frequency_eV": 3.08, "resistivity_times_mean_free_path_along_best_axis_1e-16_ohm_m2": 15.3, "resistivity_times_mean_free_path_along_worst_axis_1e-16_ohm_m2": 27.9, "spin_polarisation_of_current_percent": 55}, "structure": {"cell": {"a": 7.266, "b": 4.431, "c": 9.498, "beta": 108.97}, "sites": [["Fe", "2e", 0.0994, 0.25, 0.236], ["Fe", "2e", 0.2943, 0.25, 0.0315], ["Fe", "2e", 0.6984, 0.25, 0.6312], ["Ir", "2e", 0.904, 0.25, 0.4343], ["Pt", "2e", 0.0945, 0.25, 0.7314], ["Pt", "2e", 0.2999, 0.25, 0.5333], ["Pt", "2e", 0.4886, 0.25, 0.3278], ["Pt", "2e", 0.5036, 0.25, 0.8384], ["Pt", "2e", 0.7052, 0.25, 0.1353], ["Pt", "2e", 0.898, 0.25, 0.9294]], "relaxed_in": "r²SCAN", "starting_structure": "a guess, made by putting other elements into a known structure and scaling its cell"}, "ground_state": {"method": "r²SCAN", "program": "dft", "energy_above_hull_meV_per_atom": 85, "magnetic_order": "ferromagnetic"}, "notes_on_the_results": {"notes": ["The plasma frequency is 3.08 eV at 11° from [10−1], 3.02 along b and 2.37 at 5° from [101], with a root mean square of 2.84.", "The resistivity times λ is 15.3 × 10⁻¹⁶ Ω m² along b, 18.9 at 5° from [10−1] and 27.9 at 11° from [101], with a harmonic mean of 19.5.", "The mean plasma frequency is 2.50 eV for the majority spin and 1.35 eV for the minority spin, which add in squares. In these sums the two spins have 0.26 and 0.47 states per eV and atom, with root-mean-square velocities of 3.62 and 1.46 × 10⁵ m/s. With one relaxation time, the current's spin polarisation is 55%, in favour of the majority spin."]}, "run_times": {"this_property": ["r²SCAN single point with band energies, 41 runs (20 atoms, 336 k-points, spin-polarised): from 78 s to 4.5 min (both of those: bands at 180 k-points) on 16 vCPUs, summing to 94 min.", "BoltzTraP2, band interpolation and Boltzmann transport, 4 runs (20 atoms): from 7 s (23 bands, 80 irreducible k-points) to 18 s (25 bands, 1,441 irreducible k-points) on 4 vCPUs (Intel Xeon), summing to 45 s.", "BoltzTraP2, band interpolation and Boltzmann transport (20 atoms, 25 bands, 4,005 irreducible k-points): 51 s on 32 vCPUs (AMD EPYC).", "Together these used 26 vCPU-hours."]}}